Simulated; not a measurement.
{"formula": "La2Co3Ge", "space_group": "R-3m", "property": "Bader charges", "method": {"name": "r²SCAN, with Bader's analysis of the density", "program": "our DFT code", "known_error": "In our tests on over 100 crystals, our DFT code's and VASP's mean charges of an element differed by 0.01 e in the median, and by about 0.3 e at most, in perchlorates, where our DFT code's match a calculation with all the electrons."}, "notes": ["Sites are numbered by element in the order of the structure's list, and are given only where an element's atoms differ by 0.05 e or more.", "A range is over the atoms of one site, which the magnetic order or its distortion makes unlike.", "A Bader charge is not an oxidation state: in a salt it's usually smaller, and in an alloy it also counts how the atoms share the space.", "Our own script averages the atoms' charges, and gives any maximum of the density on a bond between two like atoms of a non-metal or metalloid to those atoms.", "Electrons between the atoms, as in an electride, count as an atom's unless the density has a maximum there.", "The remaining notes are on the crystal's structure and ground state.", "r²SCAN puts the magnetic metals Cr, Fe and Co too low in energy beside many of their compounds, so one that has been made can seem unstable, most of all where that element is among its competing phases.", "r²SCAN can give a metal moments that are too large, or that the real one lacks, and can choose the wrong order."], "caution": "The crystal's structure or ground state is in some doubt; see the notes after the results.", "values": {"mean_charges_e": {"La": 1.18, "Co": -0.44, "Ge": -1.04}, "charges_of_unlike_sites_e": {"Ge": {"from": -1.08, "to": -0.99}}, "mean_basin_volumes_Å3": {"La": 20.6, "Co": 16.3, "Ge": 21.1}}, "structure": {"cell": {"a": 5.234, "c": 14.052}, "sites": [["La", "6c", 0, 0, 0.3838], ["Co", "9d", 0.5, 0, 0.5], ["Ge", "3a", 0, 0, 0]], "relaxed_in": "r²SCAN", "starting_structure": "a calculated one from the Alexandria database"}, "ground_state": {"method": "r²SCAN", "program": "our DFT code", "energy_above_hull_meV_per_atom": 262, "magnetic_order": "antiferromagnetic", "kind_of_order_is_decided_in_this_method": false}, "notes_on_the_results": {"notes": ["The remaining notes are on the crystal's structure and ground state.", "The crystal's relaxation moved far from the starting structure.", "The magnetic order is undecided, since the lowest states are too close to rank with confidence.", "In its magnetic order, a distortion shifts atoms by up to 0.01 Å, which is averaged out in the structure that is given."]}, "run_times": {"this_property": ["Our DFT code, r²SCAN single point with Bader charges (24 atoms, 256 k-points, spin-polarised): 3.2 min on 16 vCPUs (Intel Xeon)."]}}